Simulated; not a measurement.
{"series": "The ions of LaBrₙ, in the gas", "what_changes": "the number of Br ligands, n", "about": "These values are gathered from the members' own records, and the series may have further members that aren't given here. A pair of members is compared in the methods that have both. The methods disagree on it if two put it in opposite orders, each by more than any stated margin, and it's otherwise too close to tell if one is within that margin. Signs are counted likewise. A percentage is null where the mean size is within the margin. Agreement between methods doesn't show that they're right.", "quantities": [{"quantity": "the vertical ionisation energy, in eV", "methods_and_checks": ["Single points in PySCF, in a triple-zeta basis with diffuse functions (quadruple zeta for CCSD(T)), on ωB97X-D3(BJ) structures, with a shared spin–orbit shift and, unless the value is vertical, zero-point energy. A member may never have been made. The check that follows covers only the members that are marked as within it. On 24 measured vertical ionisation energies of transition metals' compounds (d⁰ and d¹⁰ halides and oxides, metallocenes and two carbonyls), ωB97M-V is off by a mean of 0.22 eV (2.3%), which passes the limit of 5% that was set beforehand, as do its trends."], "members": [{"member": "LaBr", "note": "It's within the check. The methods disagree on the spin of LaBr: the triplet is lower in r²SCAN-D4, by up to 0.03 eV. The relaxed LaBr is taken as the singlet in every method. The lowest state of LaBr⁺ at the neutral's structure differs from the neutral's by more than one electron's orbital, so a spectrum's first strong band may be another's. Its own record has more doubts.", "ωB97M-V": 5.63, "PBE0-D3(BJ)": 5.68, "r²SCAN-D4": 5.73, "B2GP-PLYP-D3(BJ)": 5.7, "CCSD(T)": 5.75}, {"member": "LaBr2", "note": "It's within the check.", "ωB97M-V": 5.95, "PBE0-D3(BJ)": 6.02, "r²SCAN-D4": 6.01, "B2GP-PLYP-D3(BJ)": 6.01, "CCSD(T)": 6.01}, {"member": "LaBr3", "note": "It's within the check.", "ωB97M-V": 10.49, "PBE0-D3(BJ)": 9.96, "r²SCAN-D4": 9.69, "B2GP-PLYP-D3(BJ)": 10.43, "CCSD(T)": 10.52}], "agreement": {"margin": 0.05, "all methods": {"on_each_member's_sign": {"agree": 3, "disagree": 0}, "on_each_pair's_order": {"agree": 3, "disagree": 0}}, "PBE0-D3(BJ) against ωB97M-V": {"on_each_member's_sign": {"agree": 3, "disagree": 0}, "on_each_pair's_order": {"agree": 3, "disagree": 0}, "mean_difference": -0.137, "mean_absolute_difference_as_percent_of_the_mean_size": 2.9, "mean_absolute_difference_in_changes_between_members_as_percent_of_their_mean_size": 12.3}, "r²SCAN-D4 against ωB97M-V": {"on_each_member's_sign": {"agree": 3, "disagree": 0}, "on_each_pair's_order": {"agree": 3, "disagree": 0}, "mean_difference": -0.213, "mean_absolute_difference_as_percent_of_the_mean_size": 4.3, "mean_absolute_difference_in_changes_between_members_as_percent_of_their_mean_size": 18.5}, "B2GP-PLYP-D3(BJ) against ωB97M-V": {"on_each_member's_sign": {"agree": 3, "disagree": 0}, "on_each_pair's_order": {"agree": 3, "disagree": 0}, "mean_difference": 0.0233, "mean_absolute_difference_as_percent_of_the_mean_size": 0.9, "mean_absolute_difference_in_changes_between_members_as_percent_of_their_mean_size": 2.7}, "CCSD(T) against ωB97M-V": {"on_each_member's_sign": {"agree": 3, "disagree": 0}, "on_each_pair's_order": {"agree": 3, "disagree": 0}, "mean_difference": 0.07, "mean_absolute_difference_as_percent_of_the_mean_size": 1.0, "mean_absolute_difference_in_changes_between_members_as_percent_of_their_mean_size": 1.9}}}, {"quantity": "the adiabatic ionisation energy, in eV", "methods_and_checks": ["Single points in PySCF, in a triple-zeta basis with diffuse functions (quadruple zeta for CCSD(T)), on ωB97X-D3(BJ) structures, with a shared spin–orbit shift and, unless the value is vertical, zero-point energy. A member may never have been made. Each ion has the lowest form that any start reached. Other isomers weren't searched for, and may lie lower. The check that follows covers only the members that are marked as within it. On 23 measured adiabatic ionisation energies of transition metals' compounds (small oxides, carbonyls, Cp compounds and three monofluorides), ωB97M-V is off by a mean of 0.22 eV (2.9%), which passes the limit of 5% that was set beforehand, as do its trends."], "members": [{"member": "LaBr", "note": "The methods disagree on the spin of LaBr: the triplet is lower in r²SCAN-D4, by up to 0.03 eV. The relaxed LaBr is taken as the singlet in every method. In ωB97M-V, LaBr is a mixture of spins (⟨S²⟩ is 0.35, against 0.00 for a pure singlet), and no energy is corrected for that.", "ωB97M-V": 5.62, "PBE0-D3(BJ)": 5.66, "r²SCAN-D4": 5.71, "B2GP-PLYP-D3(BJ)": 5.69, "CCSD(T)": 5.74}, {"member": "LaBr2", "ωB97M-V": 5.88, "PBE0-D3(BJ)": 5.94, "r²SCAN-D4": 5.94, "B2GP-PLYP-D3(BJ)": 5.95, "CCSD(T)": 5.96}, {"member": "LaBr3", "ωB97M-V": 9.47, "PBE0-D3(BJ)": 9.31, "r²SCAN-D4": 9.28, "B2GP-PLYP-D3(BJ)": 9.44, "CCSD(T)": 9.55}], "agreement": {"margin": 0.05, "all methods": {"on_each_member's_sign": {"agree": 3, "disagree": 0}, "on_each_pair's_order": {"agree": 3, "disagree": 0}}, "PBE0-D3(BJ) against ωB97M-V": {"on_each_member's_sign": {"agree": 3, "disagree": 0}, "on_each_pair's_order": {"agree": 3, "disagree": 0}, "mean_difference": -0.02, "mean_absolute_difference_as_percent_of_the_mean_size": 1.2, "mean_absolute_difference_in_changes_between_members_as_percent_of_their_mean_size": 5.7}, "r²SCAN-D4 against ωB97M-V": {"on_each_member's_sign": {"agree": 3, "disagree": 0}, "on_each_pair's_order": {"agree": 3, "disagree": 0}, "mean_difference": -0.0133, "mean_absolute_difference_as_percent_of_the_mean_size": 1.6, "mean_absolute_difference_in_changes_between_members_as_percent_of_their_mean_size": 7.3}, "B2GP-PLYP-D3(BJ) against ωB97M-V": {"on_each_member's_sign": {"agree": 3, "disagree": 0}, "on_each_pair's_order": {"agree": 3, "disagree": 0}, "mean_difference": 0.0367, "mean_absolute_difference_as_percent_of_the_mean_size": 0.8, "mean_absolute_difference_in_changes_between_members_as_percent_of_their_mean_size": 2.6}, "CCSD(T) against ωB97M-V": {"on_each_member's_sign": {"agree": 3, "disagree": 0}, "on_each_pair's_order": {"agree": 3, "disagree": 0}, "mean_difference": 0.0933, "mean_absolute_difference_as_percent_of_the_mean_size": 1.3, "mean_absolute_difference_in_changes_between_members_as_percent_of_their_mean_size": 1.0}}}, {"quantity": "the adiabatic electron affinity, in eV", "methods_and_checks": ["Single points in PySCF, in a triple-zeta basis with diffuse functions (quadruple zeta for CCSD(T)), on ωB97X-D3(BJ) structures, with a shared spin–orbit shift and, unless the value is vertical, zero-point energy. A member may never have been made. Each ion has the lowest form that any start reached. Other isomers weren't searched for, and may lie lower. The check that follows covers only the members that are marked as within it. On 36 measured adiabatic electron affinities of transition metals' compounds (mostly oxides and carbonyls, with only two halides), ωB97M-V is off by a mean of 0.20 eV (9.8%), which passes the limit of 12% that was set beforehand, as do its trends."], "members": [{"member": "LaBr", "note": "The methods disagree on the spin of LaBr: the triplet is lower in r²SCAN-D4, by up to 0.03 eV. The relaxed LaBr is taken as the singlet in every method. In ωB97M-V, LaBr is a mixture of spins (⟨S²⟩ is 0.35, against 0.00 for a pure singlet), and no energy is corrected for that. Its own record has more doubts.", "ωB97M-V": 0.94, "PBE0-D3(BJ)": 0.97, "r²SCAN-D4": 0.94, "B2GP-PLYP-D3(BJ)": 0.92, "CCSD(T)": 1.13}, {"member": "LaBr2", "ωB97M-V": 1.41, "PBE0-D3(BJ)": 1.21, "r²SCAN-D4": 1.31, "B2GP-PLYP-D3(BJ)": 1.37, "CCSD(T)": 1.57}, {"member": "LaBr3", "ωB97M-V": 1.57, "PBE0-D3(BJ)": 1.65, "r²SCAN-D4": 1.7, "B2GP-PLYP-D3(BJ)": 1.65, "CCSD(T)": 1.71}], "agreement": {"margin": 0.05, "all methods": {"on_each_member's_sign": {"agree": 3, "disagree": 0}, "on_each_pair's_order": {"agree": 3, "disagree": 0}}, "PBE0-D3(BJ) against ωB97M-V": {"on_each_member's_sign": {"agree": 3, "disagree": 0}, "on_each_pair's_order": {"agree": 3, "disagree": 0}, "mean_difference": -0.03, "mean_absolute_difference_as_percent_of_the_mean_size": 7.9, "mean_absolute_difference_in_changes_between_members_as_percent_of_their_mean_size": 44.4}, "r²SCAN-D4 against ωB97M-V": {"on_each_member's_sign": {"agree": 3, "disagree": 0}, "on_each_pair's_order": {"agree": 3, "disagree": 0}, "mean_difference": 0.01, "mean_absolute_difference_as_percent_of_the_mean_size": 5.9, "mean_absolute_difference_in_changes_between_members_as_percent_of_their_mean_size": 36.5}, "B2GP-PLYP-D3(BJ) against ωB97M-V": {"on_each_member's_sign": {"agree": 3, "disagree": 0}, "on_each_pair's_order": {"agree": 3, "disagree": 0}, "mean_difference": 0.00667, "mean_absolute_difference_as_percent_of_the_mean_size": 3.6, "mean_absolute_difference_in_changes_between_members_as_percent_of_their_mean_size": 19.0}, "CCSD(T) against ωB97M-V": {"on_each_member's_sign": {"agree": 3, "disagree": 0}, "on_each_pair's_order": {"agree": 3, "disagree": 0}, "mean_difference": 0.163, "mean_absolute_difference_as_percent_of_the_mean_size": 12.5, "mean_absolute_difference_in_changes_between_members_as_percent_of_their_mean_size": 7.9}}}, {"quantity": "the peak of the total cross section for ionisation by electrons, in Å²", "methods_and_checks": ["The binary-encounter-Bethe (BEB) model, on PySCF's Hartree–Fock orbitals with its threshold moved to DFT's ionisation energy, or on G₀W₀'s levels from ωB97X-D3(BJ). Both have core potentials beyond Ne. On 1 measured peak cross section of a transition metal's compound, BEB on Hartree–Fock's levels is off by 0.30 Å² (2.0%), but that is too few to judge."], "members": [{"member": "LaBr", "note": "The methods disagree on the spin of LaBr: the triplet is lower in r²SCAN-D4, by up to 0.03 eV. The relaxed LaBr is taken as the singlet in every method. In ωB97M-V, LaBr is a mixture of spins (⟨S²⟩ is 0.35, against 0.00 for a pure singlet), and no energy is corrected for that.", "BEB on Hartree–Fock's levels": 12.5, "BEB on G₀W₀'s levels": 13.0}, {"member": "LaBr2", "BEB on Hartree–Fock's levels": 14.5, "BEB on G₀W₀'s levels": 16.0}, {"member": "LaBr3", "BEB on Hartree–Fock's levels": 17.2, "BEB on G₀W₀'s levels": 18.7}], "agreement": {"BEB on G₀W₀'s levels against BEB on Hartree–Fock's levels": {"on_each_member's_sign": {"agree": 3, "disagree": 0}, "on_each_pair's_order": {"agree": 3, "disagree": 0}, "mean_difference": 1.17, "mean_absolute_difference_as_percent_of_the_mean_size": 7.9, "mean_absolute_difference_in_changes_between_members_as_percent_of_their_mean_size": 21.3}}}, {"quantity": "the mean static electronic polarisability, in Å³", "methods_and_checks": ["ωB97M-V without its VV10 term, in PySCF, with all electrons in x2c-TZVPPall and diffuse functions. The polarisability is the electronic part alone, from the dipole in small static fields. The check that follows covers only the members that are marked as within it. On 16 measured polarisabilities (of hydrides, halides, three metallocenes and OsO4), ωB97M-V is off by a mean of 0.31 Å³ (3.6%), which passes the limit of 6% that was set beforehand, as do its trends."], "members": [{"member": "LaBr", "note": "The methods disagree on the spin of LaBr: the triplet is lower in r²SCAN-D4, by up to 0.03 eV. The relaxed LaBr is taken as the singlet in every method. In ωB97M-V, LaBr is a mixture of spins (⟨S²⟩ is 0.35, against 0.00 for a pure singlet), and no energy is corrected for that.", "ωB97M-V": 28.2}, {"member": "LaBr2", "note": "It has no value, since the dipole didn't change linearly with the field."}, {"member": "LaBr3", "ωB97M-V": 16.7}]}]}